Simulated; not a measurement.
{"reaction": "Zr(NEt2)4 + H2S → Zr(NEt2)3(SH) + HNEt2", "what": "Exchange of NEt2 in tetrakis(diethylamido)zirconium with H2S, in the gas", "ligands": {"NEt2": "diethylamido", "SH": "sulfanyl"}, "about": "Each species is calculated as one uncharged molecule in vacuum, in its lowest form found, whatever its form in a real solid, liquid or vapour. Molecules are chosen to fill series, and some have never been made.", "series": ["Exchange of NEt2 in M(NEt2)4 with H2S, in the gas", "Exchange of X in ZrX4 with H2S, in the gas", "Exchange of NEt2 in Zr(NEt2)4 with a co-reactant, in the gas"], "method": {"program": "The DFT code, in Gaussian basis sets, with all electrons and scalar relativity (X2C).", "structures": "Shapes, conformers and spins were searched with the learned potential OrbMol-v2. The lowest few of each spin were then relaxed in PBE0-D3(BJ), which also gave the harmonic vibrations. That used x2c-TZVPPall on C and H, and the energies' basis on other atoms.", "energies": "Single points on those structures, each with a search for lower electronic states, in x2c-TZVPPall (quadruple zeta from K on) with added diffuse functions, and with no counterpoise correction. Open shells are unrestricted, and so is a singlet where that lowers it. Each species has the spin that is lowest in ωB97M-V, which is the main method. ωB97M(2) is a double hybrid.", "thermal_terms": "An ideal gas at 1 bar, of rigid rotors with PBE0-D3(BJ)'s unscaled harmonic vibrations. The entropy of modes under about 100 cm⁻¹ is damped by Grimme's formula. Only one conformer counts, so entropies and free energies of floppy molecules are rough. All the methods share these terms, and the spin–orbit shift.", "charges_and_bond_orders": "Intrinsic charges and spin populations come from the DFT code's own form of intrinsic atomic orbitals, and bond orders are Wiberg–Mayer indices in similar orbitals.", "spin_orbit_coupling": "Its shift is that of self-consistent two-component PBE0, in a triple-zeta basis with spin–orbit core potentials on heavy atoms. A light degenerate radical has its first-order lowering instead, and a free F, Cl or Br atom has its hydride's shift plus that lowering (an atom's from the DFT code's built-in PBE atom)."}, "check_against_measurements": "This reaction counts as unchecked, as the check had too few cases like it. On 30 measured exchange enthalpies (nearly all the mean, per ligand, of replacing all of a centre's halides, methyls or hydrides with HF or water), ωB97M-V is off by a mean of 5 kJ/mol (11%), and passes the marks that were set beforehand.", "check_of_the_search": "Of 139 random reactions that were searched again, with 2.5 times the effort and other random starts, 0 of 263 species and 2 of 32 saddles came out over 4 kJ/mol lower. The largest fall in a barrier was 41 kJ/mol (13%). The reaction enthalpies moved by a mean of 0.1 kJ/mol (0.04%). That leaves out 1 whose repeat hadn't ended.", "products_less_reactants": {"enthalpy_at_298_K_kJ_per_mol": {"ωB97M-V": -55.2, "PBE0-D3(BJ)": -60.4, "r²SCAN-D4": -59.7, "ωB97M(2)": -58.3}, "agreement": "The 4 values agree on its sign. They span 5 kJ/mol, or 10% of ωB97M-V's.", "its_parts_kJ_per_mol": {"ωB97M-V electronic energy": -65.4, "spin–orbit shift": 0.0, "PBE0-D3(BJ) zero-point energy": 13.8, "heating to 298 K": -3.6}, "PBE0-D3(BJ)_entropy_at_298_K_J_per_mol_K": 30, "ωB97M-V_Gibbs_energy_at_1_bar_kJ_per_mol": {"298 K": -64, "500 K": -72, "700 K": -81}, "D3(BJ)_dispersion's_part_of_PBE0's_value_kJ_per_mol": 17.6}, "barrier": {"path": "One step, in the reactant's spin, in which one molecule of the co-reactant binds to the centre, and passes a hydrogen to the leaving ligand's donor atom. No other mechanism was searched, and one may be faster. Any complex of the two reactants isn't calculated here. Where a Lewis acid meets a base such as NH3 or H2O, the barrier from their complex can be higher by 100 kJ/mol or more.", "search": "It's the lowest found in 48 tries with the learned potential OrbMol-v2, refined in PBE0-D3(BJ). It was followed downhill to both sides in PBE0-D3(BJ) too.", "check_against_measurements": "This kind of step is unchecked, as the check had no such case. A check on 9 measured activation energies (of β-hydride elimination from alkyls of B, Al and Ga, and of the decay of SiH4, Si2H6 and GeH4) missed its marks, as only 5 gave a saddle in PBE0. With ωB97M-V added for such saddles, 9 of the same cases give one, and ωB97M-V is off by a mean of 10 kJ/mol (6.3%), and most on Si2H6, whose saddle lies under its products. Its changes between like molecules are 83% off, and too few are clear for a verdict.", "from_the_separate_reactants_to_the_saddle_without_tunnelling": {"enthalpy_at_298_K_kJ_per_mol": {"ωB97M-V": 4.9, "PBE0-D3(BJ)": -9.2, "r²SCAN-D4": -9.5, "ωB97M(2)": 3.8}, "agreement": "The 4 values disagree on its sign. They span 14 kJ/mol, or 296% of ωB97M-V's.", "its_parts_kJ_per_mol": {"ωB97M-V electronic energy": 4.5, "spin–orbit shift": 0.0, "PBE0-D3(BJ) zero-point energy": 4.7, "heating to 298 K": -4.3}, "PBE0-D3(BJ)_entropy_at_298_K_J_per_mol_K": -170, "ωB97M-V_Gibbs_energy_at_1_bar_kJ_per_mol": {"298 K": 56, "500 K": 91, "700 K": 126}, "D3(BJ)_dispersion's_part_of_PBE0's_value_kJ_per_mol": -23.9}, "saddle_in_PBE0-D3(BJ)": {"imaginary_wavenumber_cm⁻¹": 391, "breaking": [{"bond": "S–H", "length_Å": 1.496, "order": 0.67}, {"bond": "Zr–N", "length_Å": 2.17, "order": 0.64}], "forming": [{"bond": "N–H", "length_Å": 1.554, "order": 0.25}, {"bond": "Zr–S", "length_Å": 3.276, "order": 0.12}], "moving_hydrogen's_intrinsic_charge_e": 0.15, "centre's_intrinsic_charge_e": 1.36, "atoms_Å": "Zr 0.000 0.000 0.000; C 3.465 1.207 2.093; C 2.458 1.711 1.069; N 1.913 0.683 0.206; C 2.890 -0.006 -0.617; C 3.607 0.873 -1.631; H 3.028 0.419 2.711; H 4.365 0.805 1.624; H 3.775 2.022 2.750; H 1.619 2.171 1.593; H 2.927 2.510 0.477; H 3.636 -0.519 0.007; H 2.375 -0.808 -1.157; H 2.888 1.382 -2.275; H 4.220 1.633 -1.145; H 4.267 0.270 -2.259; C -1.664 -3.447 1.212; C -0.754 -2.914 0.117; N 0.235 -1.951 0.568; C 1.269 -2.486 1.429; C 2.145 -3.549 0.780; H -2.381 -4.161 0.801; H -2.223 -2.628 1.669; H -1.101 -3.958 1.995; H -0.271 -3.751 -0.405; H -1.386 -2.429 -0.636; H 0.838 -2.895 2.353; H 1.903 -1.652 1.740; H 2.594 -3.169 -0.140; H 1.582 -4.451 0.534; H 2.949 -3.840 1.458; C -0.940 3.751 0.980; C -1.543 2.386 0.679; N -0.894 1.266 1.329; C -1.135 1.208 2.749; C -0.456 0.025 3.404; H -0.989 3.987 2.044; H 0.107 3.787 0.673; H -1.481 4.533 0.443; H -1.509 2.237 -0.411; H -2.616 2.391 0.924; H -2.220 1.160 2.937; H -0.785 2.129 3.237; H 0.627 0.068 3.260; H -0.650 0.017 4.478; H -0.813 -0.917 2.983; C -1.262 2.299 -3.346; C -0.112 1.573 -2.664; N -0.481 0.282 -2.097; C -0.563 -0.778 -3.091; C 0.760 -1.460 -3.399; H -1.677 1.709 -4.164; H -0.924 3.252 -3.759; H -2.072 2.498 -2.642; H 0.717 1.450 -3.374; H 0.291 2.210 -1.867; H -0.995 -0.384 -4.019; H -1.275 -1.533 -2.738; H 0.645 -2.176 -4.217; H 1.125 -2.005 -2.526; H 1.522 -0.736 -3.693; S -3.171 -0.163 -0.806; H -1.941 0.212 -1.571; H -3.382 -1.260 -1.547"}}, "rates": {"method": "Transition-state theory for this one path, with no tunnelling or recrossing, for a free precursor molecule in 100 Pa of the co-reactant. It's capped where the step or its reverse would outrun the collisions of hard spheres 5 Å across. Where the two bind by over about 90 kJ/mol, most of the precursor can be held as their complex, and reacts more slowly than this. It's the forward rate alone, in the high-pressure limit, so a small molecule at a reactor's pressure can be far slower, and a surface far faster. The rates aren't checked against measurements, and an error of 10 kJ/mol changes one 8-fold at 300 °C. The methods share their entropies, whose error can be tenfold too, and isn't in the spread.", "200 °C": {"log10_of_the_rate_per_s": {"ωB97M-V": 0.5, "PBE0-D3(BJ)": 2.0, "r²SCAN-D4": 2.1, "ωB97M(2)": 0.6}, "spread_across_methods_in_powers_of_ten": 1.6, "in_ωB97M-V": {"set_by": "the saddle", "ΔH_kJ_per_mol": 5, "log10_of_the_prefactor_of_exp(−ΔH/RT)_per_s": 1.1}}, "300 °C": {"log10_of_the_rate_per_s": {"ωB97M-V": 0.6, "PBE0-D3(BJ)": 1.9, "r²SCAN-D4": 1.9, "ωB97M(2)": 0.7}, "spread_across_methods_in_powers_of_ten": 1.3, "in_ωB97M-V": {"set_by": "the saddle", "ΔH_kJ_per_mol": 6, "log10_of_the_prefactor_of_exp(−ΔH/RT)_per_s": 1.2}}, "400 °C": {"log10_of_the_rate_per_s": {"ωB97M-V": 0.7, "PBE0-D3(BJ)": 1.8, "r²SCAN-D4": 1.9, "ωB97M(2)": 0.8}, "spread_across_methods_in_powers_of_ten": 1.1, "in_ωB97M-V": {"set_by": "the saddle", "ΔH_kJ_per_mol": 7, "log10_of_the_prefactor_of_exp(−ΔH/RT)_per_s": 1.3}}}, "species": [{"species": "Zr(NEt2)4", "name": "tetrakis(diethylamido)zirconium", "formula": "C16H40N4Zr", "spin": "singlet", "starts_relaxed": {"by the learned potential": 60, "by DFT, until clearly higher": 2}, "in_PBE0-D3(BJ)": {"bonds_to_the_centre": [{"ligand": "NEt2", "count": 3, "distances_Å": {"Zr–N": 2.055}, "bond_order": 0.93, "relaxed_force_constant_N_per_m": 267, "ligand's_intrinsic_charge_e": -0.34}, {"ligand": "NEt2", "count": 1, "distances_Å": {"Zr–N": 2.067}, "bond_order": 0.92, "relaxed_force_constant_N_per_m": 264, "ligand's_intrinsic_charge_e": -0.35}], "angles_degrees": {"N–Zr–N": [106, 107, 108, 109, 110, 116]}, "centre's_charge_e": {"intrinsic": 1.35, "Bader": 2.39}, "dipole_moment_D": 0.6, "highest_filled_level_eV": -5.5, "orbital_gap_eV": 5.26, "zero_point_energy_kJ_per_mol": 1451.2, "entropy_at_298_K_J_per_mol_K": 814, "strongest_harmonic_infrared_bands_[cm⁻¹,km/mol]": [[1037, 131], [2947, 194], [2957, 201], [2991, 149], [3120, 316]], "atoms_Å": "Zr 0.000 0.000 0.000; C 3.224 0.617 2.604; C 2.547 1.359 1.460; N 1.936 0.495 0.479; C 2.854 -0.236 -0.374; C 3.656 0.619 -1.345; H 2.506 -0.025 3.119; H 4.041 -0.014 2.249; H 3.641 1.319 3.329; H 1.771 2.009 1.874; H 3.274 2.037 0.991; H 3.540 -0.856 0.222; H 2.273 -0.959 -0.968; H 2.990 1.173 -2.007; H 4.290 1.337 -0.822; H 4.306 -0.008 -1.959; C -2.160 -2.724 1.825; C -1.605 -2.519 0.423; N -0.253 -1.999 0.387; C 0.773 -2.971 0.699; C 1.079 -3.932 -0.442; H -3.173 -3.131 1.788; H -2.190 -1.772 2.358; H -1.545 -3.416 2.403; H -1.671 -3.461 -0.141; H -2.266 -1.823 -0.108; H 0.501 -3.550 1.593; H 1.689 -2.437 0.967; H 1.428 -3.384 -1.319; H 0.195 -4.501 -0.737; H 1.852 -4.648 -0.153; C -0.823 2.431 3.003; C -1.020 1.035 2.427; N -1.458 0.997 1.050; C -2.784 1.519 0.846; C -3.330 1.219 -0.535; H -0.155 3.020 2.371; H -1.773 2.963 3.070; H -0.398 2.381 4.008; H -1.719 0.477 3.073; H -0.062 0.489 2.514; H -2.810 2.608 1.005; H -3.465 1.093 1.602; H -3.395 0.142 -0.706; H -4.330 1.640 -0.648; H -2.690 1.636 -1.313; C 0.228 2.643 -1.840; C -0.052 1.463 -2.753; N -0.329 0.245 -2.025; C -0.836 -0.812 -2.874; C 0.192 -1.404 -3.829; H -0.621 2.844 -1.181; H 0.421 3.544 -2.424; H 1.106 2.463 -1.213; H -0.917 1.707 -3.392; H 0.799 1.343 -3.441; H -1.693 -0.438 -3.458; H -1.223 -1.617 -2.242; H -0.247 -2.213 -4.417; H 1.039 -1.810 -3.271; H 0.574 -0.657 -4.526"}}, {"species": "H2S", "name": "hydrogen sulfide", "formula": "H2S", "smiles": "S", "spin": "singlet"}, {"species": "Zr(NEt2)3(SH)", "name": "tris(diethylamido)(sulfanyl)zirconium", "formula": "C12H31N3SZr", "spin": "singlet", "starts_relaxed": {"by the learned potential": 56, "by DFT, until clearly higher": 2}, "in_PBE0-D3(BJ)": {"bonds_to_the_centre": [{"ligand": "NEt2", "count": 3, "distances_Å": {"Zr–N": 2.022}, "bond_order": 1.03, "relaxed_force_constant_N_per_m": 307, "ligand's_intrinsic_charge_e": -0.25}, {"ligand": "SH", "count": 1, "distances_Å": {"Zr–S": 2.531}, "bond_order": 0.82, "relaxed_force_constant_N_per_m": 144, "ligand's_intrinsic_charge_e": -0.45}], "angles_degrees": {"N–Zr–N": [108, 109, 110], "N–Zr–S": [108, 111]}, "centre's_charge_e": {"intrinsic": 1.24, "Bader": 2.31}, "dipole_moment_D": 2.85, "highest_filled_level_eV": -6.12, "orbital_gap_eV": 5.81, "zero_point_energy_kJ_per_mol": 1112.4, "entropy_at_298_K_J_per_mol_K": 717, "strongest_harmonic_infrared_bands_[cm⁻¹,km/mol]": [[1244, 218], [2961, 250], [2981, 216], [3052, 135], [3127, 195]], "atoms_Å": "Zr 0.000 0.000 0.000; C 2.392 -1.174 2.402; C 0.983 -1.036 2.936; N 0.055 -0.573 1.939; C -1.330 -0.567 2.372; C -1.680 0.498 3.400; H 2.426 -1.867 1.559; H 2.778 -0.214 2.058; H 3.058 -1.550 3.180; H 0.640 -2.012 3.318; H 0.994 -0.362 3.803; H -1.610 -1.561 2.753; H -1.981 -0.411 1.490; H -2.743 0.460 3.646; H -1.119 0.353 4.325; H -1.452 1.492 3.010; C 2.623 -1.516 -1.923; C 2.929 -0.114 -1.442; N 1.872 0.453 -0.642; C 2.238 1.703 0.001; C 2.429 2.880 -0.942; H 1.736 -1.533 -2.557; H 2.443 -2.189 -1.082; H 3.462 -1.908 -2.500; H 3.855 -0.130 -0.846; H 3.145 0.521 -2.313; H 3.150 1.561 0.602; H 1.451 1.977 0.726; H 1.519 3.060 -1.518; H 3.247 2.703 -1.640; H 2.660 3.788 -0.380; C -0.389 -3.543 0.300; C -0.906 -2.968 -1.002; N -0.695 -1.548 -1.114; C -1.033 -1.015 -2.423; C -2.520 -0.967 -2.733; H 0.680 -3.351 0.417; H -0.545 -4.623 0.324; H -0.901 -3.105 1.157; H -1.972 -3.216 -1.100; H -0.402 -3.471 -1.843; H -0.505 -1.584 -3.203; H -0.637 0.013 -2.503; H -2.693 -0.543 -3.725; H -3.036 -0.345 -2.000; H -2.961 -1.965 -2.717; S -1.539 2.002 -0.185; H -0.950 2.470 -1.299"}}, {"species": "HNEt2", "name": "diethylamine", "formula": "C4H11N", "smiles": "CCNCC", "spin": "singlet"}], "run_times": ["search over shapes, conformers and spins, with the learned potential OrbMol-v2, 4 runs (3 to 61 atoms): 17 to 1,355 s each on 4 vCPUs (AMD EPYC).", "PBE0-D3(BJ) relaxations and vibrations, in the DFT code, 2 runs (48 to 61 atoms): 699 to 1,263 s each on 32 vCPUs (AMD EPYC).", "single points in four functionals, with PBE0's charges and bond orders, in the DFT code, 3 runs (48 to 64 atoms): 293 to 593 s each on 32 vCPUs (AMD EPYC).", "PBE0-D3(BJ) relaxations and vibrations, in the DFT code, 2 runs (3 to 16 atoms): 8 to 40 s each on 4 vCPUs (AMD EPYC).", "single points in four functionals, with PBE0's charges and bond orders, in the DFT code, 2 runs (3 to 16 atoms): 10 to 66 s each on 4 vCPUs (AMD EPYC).", "PBE0 single points without and with spin–orbit coupling, in the DFT code, 2 runs (61 to 64 atoms): 47 to 64 s each on 32 vCPUs (AMD EPYC).", "PBE0 single points without and with spin–orbit coupling, in the DFT code, 2 runs (3 to 16 atoms): 3 to 6 s each on 4 vCPUs (AMD EPYC).", "PBE0 single points without and with spin–orbit coupling, in the DFT code (48 atoms): 41 s on 16 vCPUs (AMD EPYC).", "search for the saddle point, with the learned potential OrbMol-v2 (64 atoms): 5,725 s on 4 vCPUs (AMD EPYC).", "PBE0-D3(BJ) saddle search and vibrations, in the DFT code (64 atoms): 2,003 s on 32 vCPUs (AMD EPYC)."]}